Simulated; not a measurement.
{"formula": "C6H4N6", "space_group": "P2_1/c", "property": "electric field gradients and quadrupole couplings", "method": {"name": "r²SCAN+rVV10", "program": "dft", "known_error": "In our tests on 74 crystals, 83 quadrupole couplings of various elements lay typically 10% from the measured ones, and within 25% four times in five, though small ones can be far off."}, "notes": ["The gradients are for atoms at rest. Vzz is the tensor's principal value of largest size. A coupling is the size of eQVzz/h, for the isotope's tabulated quadrupole moment Q (Stone, IAEA, INDC(NDS)-0833, 2021). A site's number counts its element's sites in the structure's order.", "Our tests had no ²H, and no ¹⁴N in a molecule. Where water or a CH₃, NH₃ or NH₄ group turns, a measured coupling is an average, and can be far smaller.", "The remaining notes are on the crystal's structure and ground state.", "In a crystal of molecules, the gap in r²SCAN+rVV10 was typically 35 to 45% narrower than by G₀W₀ in our tests."], "values": {"sites": {"C1": {"Vzz_1e21_V_per_m2": 2.35, "asymmetry": 0.34}, "C2": {"Vzz_1e21_V_per_m2": 2.18, "asymmetry": 0.35}, "C3": {"Vzz_1e21_V_per_m2": -2.73, "asymmetry": 0.41}, "C4": {"Vzz_1e21_V_per_m2": 2.73, "asymmetry": 0.1}, "C5": {"Vzz_1e21_V_per_m2": -2.76, "asymmetry": 0.52}, "C6": {"Vzz_1e21_V_per_m2": 2.94, "asymmetry": 0.07}, "H1": {"Vzz_1e21_V_per_m2": 2.83, "asymmetry": 0.09, "isotope": "2H", "quadrupole_coupling_size_MHz": 0.196, "highest_NQR_line_MHz": 0.151}, "H2": {"Vzz_1e21_V_per_m2": 2.88, "asymmetry": 0.08, "isotope": "2H", "quadrupole_coupling_size_MHz": 0.199, "highest_NQR_line_MHz": 0.153}, "H3": {"Vzz_1e21_V_per_m2": 2.86, "asymmetry": 0.05, "isotope": "2H", "quadrupole_coupling_size_MHz": 0.198, "highest_NQR_line_MHz": 0.151}, "H4": {"Vzz_1e21_V_per_m2": 2.9, "asymmetry": 0.06, "isotope": "2H", "quadrupole_coupling_size_MHz": 0.201, "highest_NQR_line_MHz": 0.153}, "N1": {"Vzz_1e21_V_per_m2": 1.7, "asymmetry": 0.37, "Vzz_axis": "at 56° to its shortest bond (to N)", "isotope": "14N", "quadrupole_coupling_size_MHz": 0.839, "highest_NQR_line_MHz": 0.706}, "N2": {"Vzz_1e21_V_per_m2": 4.63, "asymmetry": 0.19, "Vzz_axis": "at 89° to its shortest bond (to N)", "isotope": "14N", "quadrupole_coupling_size_MHz": 2.29, "highest_NQR_line_MHz": 1.83}, "N3": {"Vzz_1e21_V_per_m2": 10.1, "asymmetry": 0.19, "Vzz_axis": "at 16° to its shortest bond (to N)", "isotope": "14N", "quadrupole_coupling_size_MHz": 4.98, "highest_NQR_line_MHz": 3.97}, "N4": {"Vzz_1e21_V_per_m2": 10.0, "asymmetry": 0.15, "Vzz_axis": "at 15° to its shortest bond (to N)", "isotope": "14N", "quadrupole_coupling_size_MHz": 4.95, "highest_NQR_line_MHz": 3.9}, "N5": {"Vzz_1e21_V_per_m2": 1.82, "asymmetry": 0.31, "Vzz_axis": "at 57° to its shortest bond (to N)", "isotope": "14N", "quadrupole_coupling_size_MHz": 0.9, "highest_NQR_line_MHz": 0.746}, "N6": {"Vzz_1e21_V_per_m2": 4.43, "asymmetry": 0.31, "Vzz_axis": "at 87° to its shortest bond (to N)", "isotope": "14N", "quadrupole_coupling_size_MHz": 2.19, "highest_NQR_line_MHz": 1.81}}}, "structure": {"cell": {"a": 6.686, "b": 19.95, "c": 5.15, "beta": 97.53}, "sites": [["C", "4e", 0.0117, 0.1789, 0.2459], ["C", "4e", 0.0179, 0.5886, 0.8501], ["C", "4e", 0.1507, 0.0868, 0.5172], ["C", "4e", 0.156, 0.68, 0.1212], ["C", "4e", 0.1653, 0.1325, 0.3131], ["C", "4e", 0.1709, 0.6347, 0.9189], ["H", "4e", 0.0242, 0.2141, 0.0886], ["H", "4e", 0.0298, 0.5535, 0.692], ["H", "4e", 0.2746, 0.7164, 0.1754], ["H", "4e", 0.3023, 0.6345, 0.8164], ["N", "4e", 0.3009, 0.0022, 0.7566], ["N", "4e", 0.3067, 0.5371, 0.4158], ["N", "4e", 0.3137, 0.0423, 0.5788], ["N", "4e", 0.3393, 0.1278, 0.1871], ["N", "4e", 0.3647, 0.169, 0.018], ["N", "4e", 0.4092, 0.2031, 0.859]], "relaxed_in": "r²SCAN+rVV10", "starting_structure": "a measured one from the Crystallography Open Database"}, "ground_state": {"method": "r²SCAN+rVV10", "program": "dft", "energy_above_hull_meV_per_atom": 444, "magnetic_order": "none"}, "notes_on_the_results": {"notes": ["By Löwdin's projections, N2's p orbital along the axis of Vzz holds 1.03 electrons, and the two across it 1.24 each on average; N3's p orbital along the axis of Vzz holds 0.99 electrons, and the two across it 1.42 each on average; N4's p orbital along the axis of Vzz holds 1.00 electrons, and the two across it 1.42 each on average. These counts move charge from anions to cations, so they compare only between sites with like neighbours, and to about 0.03 electron. In our tests such counts followed large changes of a gradient, but not always those of about 10%."]}, "run_times": {"this_property": ["r²SCAN+rVV10 single point with electric field gradients (64 atoms, 56 k-points): 45 s on 16 vCPUs (Intel Xeon).", "r²SCAN+rVV10 single point (64 atoms, 56 k-points): 70 s on 16 vCPUs (Intel Xeon).", "Together these used 31 vCPU-minutes."]}}